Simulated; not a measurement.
{"formula": "La4RhAgAu2", "space_group": "R-3m", "property": "electric field gradients and quadrupole couplings", "method": {"name": "r²SCAN", "program": "dft", "known_error": "These runs use's own PAW data, which differ from the ground state's."}, "notes": ["The gradients are for atoms at rest. Vzz is the tensor's principal value of largest size. A coupling is the size of eQVzz/h, for the isotope's tabulated quadrupole moment Q (Stone, IAEA, INDC(NDS)-0833, 2021). A site's number counts its element's sites in the structure's order.", "Spin–orbit coupling is left out, which can move the gradients at and beside Au. In our tests it moved some heavy elements' by next to nothing, and Bi's in Bi₂Se₃ by over half."], "caution": "Some of these results are doubtful; see the notes after them.", "structure": {"cell": {"a": 5.313, "c": 25.516}, "sites": [["La", "6c", 0, 0, 0.1165], ["La", "6c", 0, 0, 0.3672], ["Rh", "3a", 0, 0, 0], ["Ag", "3b", 0, 0, 0.5], ["Au", "6c", 0, 0, 0.2395]], "relaxed_in": "r²SCAN", "starting_structure": "a calculated one from the Alexandria database"}, "values": {"sites": {"La1": {"Vzz_1e21_V_per_m2": 0.99, "asymmetry": 0.0, "isotope": "139La", "quadrupole_coupling_size_MHz": 4.94, "highest_NQR_line_MHz": 1.06}, "La2": {"Vzz_1e21_V_per_m2": -2.54, "asymmetry": 0.0, "isotope": "139La", "quadrupole_coupling_size_MHz": 12.7, "highest_NQR_line_MHz": 2.71}, "Rh": {"Vzz_1e21_V_per_m2": 5.02, "asymmetry": 0.0}, "Ag": {"Vzz_1e21_V_per_m2": -2.67, "asymmetry": 0.0}, "Au": {"Vzz_1e21_V_per_m2": 4.41, "asymmetry": 0.0, "Vzz_axis": "along c (towards a neighbouring La)", "isotope": "197Au", "quadrupole_coupling_size_MHz": 58.3, "highest_NQR_line_MHz": 29.2}}}, "ground_state": {"method": "r²SCAN", "program": "dft", "energy_above_hull_meV_per_atom": 66, "magnetic_order": "none"}, "notes_on_the_results": {"notes": ["By Löwdin's projections in the DFT code, Au's d orbitals hold 9.59 electrons, and dxy + dx²−y² − (dxz + dyz)/2 − dz² is 0.00, with z along the axis of Vzz. These counts move charge from anions to cations, so they compare only between sites with like neighbours, and to about 0.03 electron. A positive imbalance makes Vzz more positive, but uneven p orbitals, which aren't counted, often outweigh it.", "The gradient at Au is less sure than the known error says. Those of linear gold(I) were 11 to 38% too small, and those of square-planar gold(III) up to 1.9 mm/s off, most of all where the measured one is near zero.", "At La1, La2, Rh and Ag, a coarser mesh of k-points may change the gradient by up to a quarter, or by 0.04 × 10²¹ V/m² where it is small."]}, "run_times": {"this_property": ["r²SCAN single point with electric field gradients (8 atoms, 2,048 k-points): 91 s on 4 vCPUs (Intel Xeon).", "r²SCAN single point with electric field gradients on a coarser k-mesh as a check (8 atoms, 864 k-points): 42 s on 4 vCPUs (Intel Xeon).", "r²SCAN single point (8 atoms, 500 k-points): 27 s on 4 vCPUs (AMD EPYC).", "Together these used 11 vCPU-minutes."]}}